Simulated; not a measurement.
{"material": "amorphous Hf₃₁Ti₂₇Zr₂₇Y₁₅ oxide", "nominal_atomic_percent": {"Hf": 10.6, "O": 65.81, "Ti": 9.23, "Y": 5.13, "Zr": 9.23}, "how_its_cells_were_made": "The learned potential PET-MAD-S 1.6 cooled 6 melts of about 100 atoms (starting temperature 4400 to 4500 K) at 97 to 99 K/ps, with its pressure corrected to DFT's, to 45% of their starting temperature, and then to 300 K in a few ps. VASP, in r²SCAN+rVV10 without spin, then relaxed each glass's atoms and volume at 0 K. Springs kept the hot anions from pairing. So fast a quench leaves more disorder than a real glass has, and the composition may really crystallise or unmix.", "cells": 6, "density": {"method": "The volume that VASP's r²SCAN+rVV10 gave after the learned potential's quench.", "known_error": "It was 4% from the measured density (root mean square) in 45 oxide glasses and dense films.", "g_per_cm3": 6.4}, "thermal_conductivity": {"method": "Calculated by the harmonic theory of Allen and Feldman, in r²SCAN+rVV10 without spin, by our plane-wave PAW DFT code. That relaxed each cell's atoms again at its volume, to 0.003 eV/Å, and found its force constants by perturbation theory, at 500 eV and Γ. They were interpolated to 4×4×4 wavevectors, with the long-ranged forces of the Born charges. A mode's diffusivity sums its couplings to the others by the heat flux, and we gave that sum's delta function a Gaussian's standard deviation of 1.1 to 1.2 meV, which is four spacings of the lower half of the modes. The modes have Bose–Einstein statistics, and the structure is frozen at every temperature. Anharmonicity, the long free paths of sound waves, any electrons' heat and a film's interfaces are left out.", "known_error": "It usually reads low, and it failed its check on films. For about 55 bulk oxide glasses at room temperature, it gave a median 0.8 of the measured value, and 0.65 to 1.1 for eight in ten. About a quarter of those were measured as diffusivities, which we multiplied by our own heat capacities. For 19 oxide and nitride films the median was 0.8 too, but that range was 0.5 to 1.6, and it predicted the changes between one laboratory's films no better than assuming none. In–Zn and In–Ga–Zn oxides read 0.45 to 0.75, and no oxide of Hf or Zr could be checked. Other temperatures are nearly unchecked, and the cold values can be much lower still, as Si₃N₄'s was at 100 K.", "numerical_tests": "In tests on three to fourteen oxide cells each, other k-points, a higher cutoff or HSE06 moved the value at 300 K by under 2%. Twice the atoms moved Al₂O₃'s by 2%, and SiO₂'s by −1 ± 8%. VASP's force constants, with our own sum, agreed within 3% in two cells.", "at_300_k_w_per_m_k": 0.95, "its_standard_error_over_the_cells": 0.02, "by_cell_at_300_k_w_per_m_k": {"1": 0.939, "2": 0.936, "3": 0.945, "4": 1.05, "5": 0.9, "6": 0.925}, "thermal_diffusivity_at_300_k_mm2_per_s": 0.37, "by_temperature_w_per_m_k": {"100 K": 0.445, "150 K": 0.636, "200 K": 0.777, "250 K": 0.878, "300 K": 0.95, "400 K": 1.04, "500 K": 1.09, "600 K": 1.12}}, "minimum_thermal_conductivity": {"method": "Cahill and Pohl's formula, for comparison, with the speeds of sound from Voigt's averages of VASP's r²SCAN+rVV10 elastic constants. For those a learned potential proposed how the ions follow a strain.", "known_error": "For about 75 oxides and nitrides, the value at 300 K was a median 1.0 times the measured one, and 0.7 to 1.6 for eight in ten. Such cells' Young's moduli average about a fifth under the measured ones, so the speeds are probably a tenth low.", "longitudinal_and_transverse_speeds_km_per_s": [5.46, 2.86], "at_300_k_w_per_m_k": 1.0, "at_high_temperature_w_per_m_k": 1.2}, "thermodynamics": {"method": "Our harmonic sums over the same r²SCAN+rVV10 modes of our DFT code, at constant volume.", "known_error": "They weren't checked against measurements. They leave out anharmonicity, expansion, the glass transition and the configurational entropy.", "heat_capacity_j_per_g_k": {"100 K": 0.159, "150 K": 0.245, "200 K": 0.314, "250 K": 0.364, "300 K": 0.401, "400 K": 0.448, "500 K": 0.474, "600 K": 0.49}, "vibrational_entropy_at_300_k_j_per_k_and_mole_of_atoms": 19.2, "zero_point_energy_mev_per_atom": 68.7}, "vibrations": {"method": "Our sums over the same harmonic r²SCAN+rVV10 modes and Allen–Feldman diffusivities of our DFT code, with the cells pooled. A participation ratio is 1 where all atoms share a mode's energy equally.", "known_error": "They weren't checked against measurements. In four cells of various glasses, VASP's wavenumbers agreed within about 5 cm⁻¹ (root mean square). So small a cell describes the lowest band poorly, and overstates a localised mode's participation ratio.", "columns": ["per cent of the modes", "their mean diffusivity in mm²/s", "per cent of the conductivity at 300 K", "their mean participation ratio at Γ", "per cent of the infrared intensity at Γ, by the Born charges of every cell"], "by_wavenumber_per_cm": {"0 to 50": [1.3, 1.055, 4.9, 0.18, 0.1], "50 to 100": [6.4, 0.521, 11.9, 0.22, 1.1], "100 to 150": [9.1, 0.431, 13.6, 0.28, 2.0], "150 to 200": [8.7, 0.406, 11.9, 0.36, 4.0], "200 to 250": [8.7, 0.36, 10.2, 0.41, 7.5], "250 to 300": [8.4, 0.334, 8.7, 0.42, 11.6], "300 to 350": [7.9, 0.327, 7.6, 0.43, 12.3], "350 to 400": [7.6, 0.333, 7.0, 0.4, 12.7], "400 to 450": [7.5, 0.317, 6.1, 0.38, 9.6], "450 to 500": [7.1, 0.303, 5.1, 0.35, 10.6], "500 to 550": [6.4, 0.293, 4.0, 0.33, 8.6], "550 to 600": [5.5, 0.28, 3.1, 0.3, 6.8], "600 to 650": [4.1, 0.292, 2.1, 0.29, 5.0], "650 to 700": [3.1, 0.288, 1.4, 0.28, 2.4], "700 to 750": [3.1, 0.277, 1.2, 0.27, 1.9], "750 to 800": [3.0, 0.238, 0.9, 0.2, 2.0], "800 to 850": [1.6, 0.152, 0.3, 0.1, 1.1], "850 to 900": [0.5, 0.13, 0.1, 0.05, 0.5], "900 to 950": [0.1, 0.152, 0.0, 0.02, 0.2]}}, "dielectric_response": {"method": "Perturbation theory in r²SCAN+rVV10 by our DFT code, on a shifted 2×2×2 mesh, with the ions' part from the harmonic modes at Γ. One soft mode can dominate that part in a cell, so these are medians over every cell.", "known_error": "These weren't themselves checked against measurements. In 356 oxide cells both constants were a median 2% above those of a method in VASP, whose static constant erred by about 25% against measured oxides. That one was 1.6 to 1.8 times too high for five of nine films with much La or Zr, and only 0.4 to 0.6 of the four highest measured constants, those of Nb₂O₅, SrTa₂O₆, LaLuO₃ and a bismuth borate.", "electronic_dielectric_constant": 4.66, "static_dielectric_constant": 24.8, "mean_born_charges_e": {"Hf": 5.09, "O": -2.55, "Ti": 4.91, "Y": 4.04, "Zr": 5.28}}, "run_times": ["r²SCAN+rVV10 relaxation, perturbation theory with a field and Allen–Feldman sums in our DFT code, 6 runs (97 to 103 atoms): 614 to 788 s each on 16 vCPUs (AMD EPYC)."]}